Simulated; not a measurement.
{"formula": "C22H18N4O2", "space_group": "P-1", "property": "orbital make-up of the electronic states", "method": {"name": "r²SCAN+rVV10, with Löwdin's projections of the states", "program": "our DFT code", "known_error": "In our tests on 61 crystals, our DFT code and VASP agreed within 0.05 eV on a centre and 1 point on a share nine times in ten, but another choice of orbitals often changes a share by 10 to 60% of itself, and typically moves a centre by 0.1 eV, or by 0.3 for an early metal's d and 0.7 for a metal's p."}, "notes": ["Our DFT code projects the states on free atoms' orbitals, made orthogonal by Löwdin's method, and our own script averages over energy, so counts and shares are approximate.", "A shell's centre is the mean energy of the middle 80% of its filled states, over all its element's atoms, and its marks are the means around their 10% and 90% points. Its count includes its share of the bonds, so a formally empty shell has one too.", "What a shell has below the lowest energy that is counted, as in the 2s bands of N, O and F, is left out, so its count can be short.", "Energies are from the valence-band top, and states are counted down to −12 eV. A shell may have gaps between its marks, so its centre is a mean and needn't be a level. Weight in a distant band can pull a mark far out, and the centre too.", "The shares of the highest filled and the lowest empty state are means over any states that are degenerate with them. Those within 0.3 eV can differ, since a flatter band nearby can outweigh that state.", "The rest of the states lies in shells that aren't named, such as most elements' outer s, or in no orbital, as between the atoms."], "caution": "The crystal's structure or ground state is in some doubt; see the notes after the results.", "structure": {"cell": {"a": 6.983, "b": 7.087, "c": 9.032, "alpha": 71.19, "beta": 87.95, "gamma": 85.11}, "sites": [["C", "2i", -0.0014, 0.3201, 0.2385], ["C", "2i", 0.0596, 0.2585, 0.3953], ["C", "2i", 0.0729, 0.7187, 0.4867], ["C", "2i", 0.1614, 0.153, 0.6969], ["C", "2i", 0.1879, 0.6062, 0.798], ["C", "2i", 0.264, 0.6434, 0.5273], ["C", "2i", 0.2895, 0.1224, 0.5802], ["C", "2i", 0.3206, 0.5902, 0.6803], ["C", "2i", 0.3678, 0.0068, 0.1165], ["C", "2i", 0.389, 0.837, 0.069], ["C", "2i", 0.4766, 0.1685, 0.048], ["H", "2i", 0.1014, 0.3067, 0.1491], ["H", "2i", 0.2084, 0.1128, 0.8173], ["H", "2i", 0.1822, 0.711, 0.2032], ["H", "2i", 0.234, 0.5636, 0.9183], ["H", "2i", 0.2675, 0.0117, 0.2097], ["H", "2i", 0.3634, 0.6305, 0.4353], ["H", "2i", 0.4332, 0.0522, 0.6125], ["H", "2i", 0.4682, 0.5359, 0.7123], ["H", "2i", 0.4588, 0.2982, 0.0876], ["O", "2i", 0.2832, 0.6774, 0.1326], ["N", "2i", 0.0158, 0.7695, 0.3355], ["N", "2i", 0.242, 0.1765, 0.4322]], "relaxed_in": "r²SCAN+rVV10", "starting_structure": "a measured one from the Crystallography Open Database"}, "values": {"filled_shells": {"C 2p": {"electrons_per_atom": 2.7, "centre_eV": -5.4, "lower_mark_eV": -9.5, "upper_mark_eV": -1.6}, "H 1s": {"electrons_per_atom": 0.6, "centre_eV": -6.44, "lower_mark_eV": -9.8, "upper_mark_eV": -3.8}, "O 2p": {"electrons_per_atom": 4.7, "centre_eV": -5.02, "lower_mark_eV": -9.4, "upper_mark_eV": -1.6}, "N 2p": {"electrons_per_atom": 3.3, "centre_eV": -4.41, "lower_mark_eV": -8.7, "upper_mark_eV": -1.4}}, "shares_within_0.3_eV_of_the_valence_band_top_percent": {"C 2p": 63, "O 2p": 35, "the rest": 1}, "shares_within_0.3_eV_of_the_conduction_band_bottom_percent": {"C 2p": 54, "N 2p": 42, "the rest": 3}, "shares_of_the_highest_filled_state_percent": {"C 2p": 64, "O 2p": 35, "the rest": 1}, "shares_of_the_lowest_empty_state_percent": {"C 2p": 56, "N 2p": 41, "the rest": 4}}, "ground_state": {"method": "r²SCAN+rVV10", "program": "our DFT code", "energy_above_hull_meV_per_atom": 214, "magnetic_order": "none"}, "notes_on_the_results": {"notes": ["The remaining notes are on the crystal's structure and ground state.", "Its volume ends 5% smaller than in the measured structure from which it began. The calculation leaves out thermal and zero-point expansion.", "In our tests on crystals of molecules, so narrow a gap in r²SCAN+rVV10 was typically 25 to 40% narrower than HSE06's, which may itself be too narrow."]}, "run_times": {"this_property": ["Our DFT code, r²SCAN+rVV10 single point with density of states (46 atoms, 48 k-points, 504-point k-mesh for the density of states): 87 s on 16 vCPUs (AMD EPYC)."]}}